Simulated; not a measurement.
{"formula": "CrB2O6", "space_group": "Ibam", "property": "dielectric response", "method": {"name": "r²SCAN perturbation theory, at 0 K", "program": "dft", "known_error": "In our tests against measurements, in r²SCAN, electronic permittivities under 5, in transition metals' compounds, were typically 10% off (4 crystals), and static ones under 20 were 4% off (85, mostly measured at room temperature)."}, "notes": ["The indices and the reflectance, at normal incidence, hold well below the gap and above the vibrations, and the polarisability is by Clausius and Mossotti's relation. A single permittivity is a mean over directions, and the single index and the reflectance follow from the mean electronic permittivity. The principal indices are listed lowest first, and the birefringence is their spread.", "Tensors have x along a and y in the plane of a and b, and a Born tensor is that of the atom at its site's listed position, with a row for each direction of the field. An element's sites are numbered in the structure's order.", "The listed frequencies are harmonic, at Γ and transverse, with each degenerate set given once, and a negative one is imaginary. Stability away from Γ wasn't calculated.", "The remaining notes are on the crystal's structure and ground state.", "The gap in r²SCAN is typically 20 to 30% too narrow, by our tests."], "caution": "Some of these results are doubtful; see the notes after them.", "values": {"static_permittivity": 15.0, "electronic_permittivity": 4.29, "ionic_permittivity": 10.7, "refractive_index": 2.07, "principal_refractive_indices": [1.79, 2.137, 2.256], "birefringence": 0.466, "reflectance_below_the_gap": 0.122, "electronic_polarisability_Å3_per_formula_unit": 11.9, "static_permittivity_tensor": [[4.22, 0, 0], [0, 10.1, 0], [0, 0, 30.5]], "electronic_permittivity_tensor": [[3.2, 0, 0], [0, 4.57, 0], [0, 0, 5.09]], "born_charges_e": [{"site": "Cr", "mean": 3.4, "tensor": [[2.38, 0, 0], [0, 3.22, 0], [0, 0, 4.6]]}, {"site": "B", "mean": 3.55, "tensor": [[2.63, 0.75, 0], [-0.59, 3.97, 0], [0, 0, 4.07]]}, {"site": "O1", "mean": -2.14, "tensor": [[-2.32, 0.97, 0], [1.26, -2.52, 0], [0, 0, -1.57]]}, {"site": "O2", "mean": -1.56, "tensor": [[-0.75, -0.39, 0.29], [-0.49, -1.53, 1.13], [0.74, 1.52, -2.4]]}], "infrared_active_frequencies_cm-1": [123, 229, 299, 306, 308, 373, 416, 480, 483, 559, 613, 651, 864, 893, 929, 996, 1151, 1204, 1216], "permittivity_that_each_adds": [0.64, 0.0, 0.0, 0.13, 3.84, 3.56, 0.1, 0.15, 0.37, 0.0, 0.03, 1.15, 0.01, 0.22, 0.08, 0.07, 0.01, 0.1, 0.23], "other_optical_frequencies_cm-1": [-20, 26, 102, 159, 172, 197, 263, 275, 304, 318, 339, 383, 386, 419, 419, 484, 496, 505, 512, 516, 630, 661, 711, 875, 897, 900, 903, 918, 939, 1152, 1213, 1217], "highest_polar_longitudinal_frequency_cm-1": 1353}, "structure": {"cell": {"a": 4.385, "b": 10.052, "c": 8.653}, "sites": [["Cr", "4a", 0, 0, 0.25], ["B", "8j", 0.1337, 0.1857, 0], ["O", "8j", 0.1833, 0.7979, 0], ["O", "16k", 0.2172, 0.0936, 0.139]], "relaxed_in": "r²SCAN", "starting_structure": "a calculated one from the Alexandria database"}, "ground_state": {"method": "r²SCAN", "program": "dft", "energy_above_hull_meV_per_atom": 86, "magnetic_order": "none"}, "notes_on_the_results": {"notes": ["The k-mesh may be coarse for the vibrations. It wasn't refined further, since a small error in their forces would change the static permittivity by under 4%.", "Of the 10.7 that the ions add to the mean permittivity, 3.83 comes from the vibration at 308 cm⁻¹ (kinetic energy 50% O, 37% B and 13% Cr), 3.56 from that at 373 cm⁻¹ (56% O, 28% B and 16% Cr) and 1.15 from that at 651 cm⁻¹ (48% O and 48% B).", "The lowest optical vibration's kinetic energy is 95% O, and the highest one's 53% B and 47% O.", "The lowest frequency is too near zero to tell whether the crystal would distort, since for such a vibration a real one under 32 cm⁻¹ can't be told from an imaginary one.", "By site, the lowest vibration's kinetic energy is 87% O2.", "The structure's symmetry forbids piezoelectricity."]}, "run_times": {"this_property": ["r²SCAN DFPT Γ-point phonons, permittivity and Born charges with their ground state (18 atoms, 80 k-points, further k-points of its own for the field's response): 41 s on 16 vCPUs (Intel Xeon)."]}}